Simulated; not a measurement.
{"formula": "Cs2KZrF6", "space_group": "R-3", "property": "band gap", "method": {"name": "HSE06, without phonons or spin–orbit coupling", "program": "dft", "known_error": "We have no test on such magnets, and in our tests on 44 magnetic insulators of 3d metals HSE06 missed the measured gap by 0.7 eV on average."}, "notes": ["Whether the gap is direct is judged in the zone of the magnetic cell, which is twice as large as the crystal's primitive cell and folds its bands.", "The remaining notes are on the crystal's structure and ground state.", "r²SCAN can choose the wrong magnetic order, or give one to a crystal that really has none."], "values": {"band_gap_eV": 1.88, "gap_type": "indirect", "least_direct_gap_eV": 1.94, "sizes_of_the_largest_moments_within_atomic_spheres_μB": {"Zr": 0.39}}, "structure": {"cell": {"a": 6.752, "c": 15.418}, "sites": [["Cs", "6c", 0, 0, 0.2515], ["K", "3a", 0, 0, 0], ["Zr", "3b", 0, 0, 0.5], ["F", "18f", 0.0219, 0.4721, 0.2346]], "relaxed_in": "r²SCAN", "starting_structure": "a calculated one from the Alexandria database"}, "ground_state": {"method": "r²SCAN", "program": "dft", "energy_above_hull_meV_per_atom": 42, "band_gap_eV": 1.16, "magnetic_order": "antiferromagnetic"}, "run_times": {"this_property": ["HSE06 single point with band energies (20 atoms, 25 k-points, bands at 4 k-points, spin-polarised): 82 s on 16 vCPUs (Intel Xeon)."]}}